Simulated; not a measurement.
{"material": "amorphous Ta₀.₇Zr₀.₃O₂.₃₅ on Ge", "family": "amorphous insulators on silicon, germanium and other cubic channels", "design": {"channel": "Ge", "host": "Ta", "guest": "Zr", "share": 0.3, "nitrogen": 0}, "what": "one periodic stack of amorphous Ta₀.₇Zr₀.₃O₂.₃₅ and Ge(001), with two interfaces", "formula": "Ta26Zr11Ge88O103", "method": "A stack is periodic, with two abrupt interfaces on Ge(001), and has no native oxide, interlayer, hydrogen or fixed charge. The insulator has just enough extra anions to take the electrons of the faces' cut bonds. The insulator was melted and quenched between the faces by the learned potential PET-MAD, with every mass set to 25 u, under restraints that keep the channel whole, its back bonds free of anions, the anions apart and the film unpolarised. Then r²SCAN relaxed it for up to about eight steps at one k-point, with the channel's inner planes held, and lined up the two sides by the potentials at their atoms. The insulator's edges are medians over 6 cells of the glass alone, which PET-MAD quenched and r²SCAN relaxed. They are from PBE0 with 1/ε∞ of exact exchange, in one snapshot of PET-MAD's zero-point and 300 K vibrations. The channel's edges are HSE06's at r²SCAN's lattice, with the valence edge raised as spin–orbit coupling raises r²SCAN's. The code is our DFT code, but for the channel's lattice and spin–orbit shift and the glass's ε∞, which are VASP's.", "check_against_measurements": {"summary": "This method failed its check, against internal photoemission from one group on 12 channels and photoemission from seven groups on silicon. Between channels, a change in the insulator's conduction edge over the channel's valence edge was 0.68 eV off (root mean square), where 0.5 was allowed and predicting no change gives 0.70. A change of insulator was 0.69 eV off for electrons, against 0.64, and 0.87 for holes, against 0.92. Without silica, both were about twice as far off as predicting no change. Against internal photoemission, the conduction edges of insulators other than silica lay 0.5 eV too low on silicon, on average, and 0.5 eV too high on germanium. Barriers for holes were 0.7 eV too high on average, and Al₂O₃'s and HfO₂'s on silicon 0.9 to 2.3 eV too high. Nine of the alloy channels weren't compared, SiGe among them. The channel's gap, which the barrier for electrons subtracts, is unchecked, as are the density, the permittivity and the bonds.", "properties": {}}, "caveats": ["The potential feels no long-range field, and it sets where the ions near the interface end up, and so the interface's dipole. Melting eight pairs again in r²SCAN moved their mean barriers by up to 0.7 eV, and the standard errors leave that out.", "A stack has a gap if r²SCAN gives it over 0.3 eV at its one k-point. The others are averaged in, and the mean is unsound if they are the majority.", "By our own rule, a cell is partly crystallised if its cations' strongest Bragg peak is over half a perfect crystal's. Glassy ones have 0.15 to 0.4 of it, and some lie between.", "The hybrid's gaps of these glasses can miss those of real films by about 2 eV either way. Silica's is 9.9 eV against a measured 8.9 (Afanas'ev and Stesmans, 2000)."], "this_stack": {"electron_barrier_ev": 2.116, "hole_barrier_ev": 2.813, "r2scan_gap_at_one_k_point_ev": 0.894}, "mean_of_all_stacks": {"electron_barrier_ev": 1.791, "hole_barrier_ev": 3.133, "percent_with_a_gap": 90.0}, "partly_crystallised": false, "strongest_bragg_peak_of_the_cations": 0.244, "mean_atom_of_the_channel_faces": {"bonds_to_insulator_anions": 2.062, "bonds_to_insulator_cations": 0.0, "bonds_along_the_face": 0.0, "share_with_under_four_bonds": 0.0}, "largest_force_left_ev_angstrom": 0.099, "quench_ps": 13.8, "structure_from_learned_potential": {"lattice_angstrom": [[11.361, 0.0, 0.0], [0.0, 11.361, 0.0], [0.0, 0.0, 33.062]], "sites_fractional": [["Ge", 0.0267, 0.0368, 0.4295], ["Ge", 0.2425, 0.232, 0.4244], ["Ge", 0.9765, 0.4801, 0.4278], ["Ge", 0.2889, 0.7754, 0.4241], ["Ge", 0.4914, 0.9814, 0.4265], ["Ge", 0.7761, 0.2618, 0.443], ["Ge", 0.518, 0.519, 0.4348], ["Ge", 0.7245, 0.7369, 0.4292], ["Ge", 0.1256, 0.3756, 0.3863], ["Ge", 0.3781, 0.119, 0.3841], ["Ge", 0.1272, 0.8796, 0.3892], ["Ge", 0.3867, 0.6218, 0.3853], ["Ge", 0.6278, 0.3691, 0.3949], ["Ge", 0.8746, 0.1336, 0.389], ["Ge", 0.626, 0.8732, 0.3831], ["Ge", 0.8701, 0.6267, 0.3881], ["Ge", 0.9991, 0.2528, 0.3438], ["Ge", 0.2491, 0.9978, 0.343], ["Ge", 0.0004, 0.7513, 0.3462], ["Ge", 0.2512, 0.5019, 0.3447], ["Ge", 0.505, 0.2521, 0.3462], ["Ge", 0.7538, 0.0039, 0.345], ["Ge", 0.5021, 0.7495, 0.3417], ["Ge", 0.7464, 0.496, 0.3463], ["Ge", 0.125, 0.125, 0.3007], ["Ge", 0.375, 0.375, 0.3007], ["Ge", 0.125, 0.625, 0.3007], ["Ge", 0.375, 0.875, 0.3007], ["Ge", 0.625, 0.125, 0.3007], ["Ge", 0.875, 0.375, 0.3007], ["Ge", 0.625, 0.625, 0.3007], ["Ge", 0.875, 0.875, 0.3007], ["Ge", 0.0, 0.0, 0.2577], ["Ge", 0.25, 0.25, 0.2577], ["Ge", 0.0, 0.5, 0.2577], ["Ge", 0.25, 0.75, 0.2577], ["Ge", 0.5, 0.0, 0.2577], ["Ge", 0.75, 0.25, 0.2577], ["Ge", 0.5, 0.5, 0.2577], ["Ge", 0.75, 0.75, 0.2577], ["Ge", 0.125, 0.375, 0.2148], ["Ge", 0.375, 0.125, 0.2148], ["Ge", 0.125, 0.875, 0.2148], ["Ge", 0.375, 0.625, 0.2148], ["Ge", 0.625, 0.375, 0.2148], ["Ge", 0.875, 0.125, 0.2148], ["Ge", 0.625, 0.875, 0.2148], ["Ge", 0.875, 0.625, 0.2148], ["Ge", 0.0, 0.25, 0.1718], ["Ge", 0.25, 0.0, 0.1718], ["Ge", 0.0, 0.75, 0.1718], ["Ge", 0.25, 0.5, 0.1718], ["Ge", 0.5, 0.25, 0.1718], ["Ge", 0.75, 0.0, 0.1718], ["Ge", 0.5, 0.75, 0.1718], ["Ge", 0.75, 0.5, 0.1718], ["Ge", 0.125, 0.125, 0.1289], ["Ge", 0.375, 0.375, 0.1289], ["Ge", 0.125, 0.625, 0.1289], ["Ge", 0.375, 0.875, 0.1289], ["Ge", 0.625, 0.125, 0.1289], ["Ge", 0.875, 0.375, 0.1289], ["Ge", 0.625, 0.625, 0.1289], ["Ge", 0.875, 0.875, 0.1289], ["Ge", 0.0051, 0.9976, 0.0854], ["Ge", 0.2447, 0.2532, 0.0852], ["Ge", 0.0013, 0.4997, 0.0845], ["Ge", 0.2472, 0.7509, 0.0836], ["Ge", 0.4968, 0.007, 0.0874], ["Ge", 0.7491, 0.2518, 0.0846], ["Ge", 0.4995, 0.5024, 0.086], ["Ge", 0.7559, 0.7433, 0.0865], ["Ge", 0.1213, 0.3762, 0.0398], ["Ge", 0.3698, 0.127, 0.0439], ["Ge", 0.1242, 0.8747, 0.0381], ["Ge", 0.3769, 0.6266, 0.0423], ["Ge", 0.6215, 0.3794, 0.0427], ["Ge", 0.8876, 0.132, 0.0448], ["Ge", 0.6328, 0.8828, 0.0511], ["Ge", 0.8762, 0.6187, 0.0407], ["Ge", 0.0226, 0.2265, 0.9949], ["Ge", 0.2558, 0.0047, 0.9977], ["Ge", 0.9696, 0.7694, 0.9966], ["Ge", 0.2614, 0.4903, 0.9992], ["Ge", 0.4676, 0.2776, 0.0036], ["Ge", 0.7712, 0.9887, 0.009], ["Ge", 0.4964, 0.7819, 0.0093], ["Ge", 0.7473, 0.4962, 0.9977], ["O", 0.2725, 0.003, 0.9432], ["O", 0.0032, 0.9792, 0.9247], ["Ta", 0.4564, 0.8593, 0.5935], ["Ta", 0.9968, 0.4899, 0.8413], ["O", 0.3595, 0.3865, 0.575], ["Ta", 0.1963, 0.0554, 0.8022], ["Zr", 0.9233, 0.1004, 0.5271], ["O", 0.4412, 0.6075, 0.684], ["O", 0.9762, 0.2281, 0.944], ["O", 0.9527, 0.0157, 0.4753], ["O", 0.7351, 0.9985, 0.6772], ["Zr", 0.4549, 0.4107, 0.6896], ["O", 0.5445, 0.7387, 0.6214], ["Ta", 0.2336, 0.1018, 0.5706], ["O", 0.7676, 0.6522, 0.6428], ["O", 0.2361, 0.4655, 0.5133], ["Ta", 0.5175, 0.9743, 0.8359], ["Zr", 0.39, 0.3509, 0.5133], ["O", 0.1406, 0.126, 0.9837], ["O", 0.1142, 0.4238, 0.7429], ["O", 0.884, 0.4223, 0.8755], ["O", 0.1359, 0.1379, 0.4478], ["O", 0.6995, 0.6352, 0.8828], ["O", 0.3803, 0.4103, 0.7433], ["O", 0.0029, 0.0302, 0.692], ["O", 0.242, 0.6979, 0.4678], ["O", 0.3729, 0.4191, 0.8917], ["O", 0.0779, 0.0685, 0.5544], ["O", 0.2824, 0.445, 0.8203], ["O", 0.7351, 0.055, 0.9622], ["Zr", 0.4006, 0.8526, 0.9275], ["Ta", 0.2382, 0.3782, 0.6107], ["Zr", 0.9486, 0.6572, 0.6453], ["O", 0.1131, 0.8932, 0.7826], ["O", 0.7493, 0.8111, 0.4753], ["O", 0.3613, 0.3788, 0.9837], ["O", 0.7395, 0.7663, 0.7841], ["O", 0.2785, 0.634, 0.7439], ["Ta", 0.0215, 0.875, 0.7195], ["Zr", 0.701, 0.8786, 0.7439], ["O", 0.2127, 0.5524, 0.6125], ["O", 0.9187, 0.8621, 0.8316], ["O", 0.7742, 0.2107, 0.4953], ["O", 0.9136, 0.6408, 0.8357], ["O", 0.3887, 0.8885, 0.9924], ["O", 0.0495, 0.1311, 0.7848], ["O", 0.308, 0.1844, 0.5314], ["Ta", 0.8516, 0.0885, 0.7063], ["O", 0.7869, 0.0074, 0.5425], ["O", 0.8434, 0.5251, 0.7195], ["O", 0.5123, 0.2276, 0.9552], ["O", 0.263, 0.2035, 0.8123], ["O", 0.664, 0.3354, 0.7509], ["Ta", 0.6169, 0.6545, 0.6636], ["O", 0.7516, 0.2067, 0.6751], ["O", 0.0623, 0.3345, 0.8277], ["O", 0.3198, 0.9694, 0.5842], ["O", 0.4676, 0.4848, 0.4824], ["Ta", 0.2128, 0.7072, 0.5984], ["Zr", 0.8249, 0.3014, 0.9118], ["O", 0.6376, 0.7591, 0.7045], ["O", 0.8156, 0.2307, 0.8089], ["O", 0.8623, 0.8796, 0.9828], ["O", 0.126, 0.6873, 0.5463], ["O", 0.1646, 0.0289, 0.8579], ["O", 0.3659, 0.9809, 0.8066], ["O", 0.8851, 0.3735, 0.4508], ["Zr", 0.7632, 0.3778, 0.7005], ["O", 0.4286, 0.2233, 0.8691], ["O", 0.5498, 0.8706, 0.5475], ["O", 0.5581, 0.9381, 0.7739], ["O", 0.5242, 0.2581, 0.6663], ["O", 0.3033, 0.3934, 0.6622], ["Zr", 0.6674, 0.9282, 0.5087], ["Zr", 0.1371, 0.0907, 0.9152], ["O", 0.0767, 0.3616, 0.5929], ["O", 0.7188, 0.0901, 0.7492], ["O", 0.1214, 0.7491, 0.8646], ["Ta", 0.5064, 0.3251, 0.9086], ["O", 0.9206, 0.4443, 0.7848], ["O", 0.3477, 0.7505, 0.5667], ["O", 0.6016, 0.8404, 0.8436], ["O", 0.1068, 0.5272, 0.8819], ["O", 0.8325, 0.1304, 0.8893], ["O", 0.6581, 0.3108, 0.8887], ["Ta", 0.9117, 0.3986, 0.5959], ["O", 0.2471, 0.7689, 0.9319], ["O", 0.0462, 0.583, 0.6892], ["O", 0.5576, 0.2903, 0.527], ["O", 0.0023, 0.7111, 0.9474], ["O", 0.8019, 0.3923, 0.9635], ["O", 0.6251, 0.6284, 0.4461], ["O", 0.0707, 0.7627, 0.6196], ["Ta", 0.6525, 0.1968, 0.7833], ["O", 0.5519, 0.7842, 0.9584], ["O", 0.8768, 0.3908, 0.6493], ["Ta", 0.8407, 0.9966, 0.9202], ["O", 0.3145, 0.7769, 0.642], ["O", 0.6852, 0.6207, 0.9749], ["Ta", 0.158, 0.5988, 0.5014], ["O", 0.8725, 0.9495, 0.7444], ["Ta", 0.1339, 0.6624, 0.9171], ["O", 0.1837, 0.2527, 0.8965], ["O", 0.4557, 0.7006, 0.8994], ["Ta", 0.6055, 0.1143, 0.6538], ["O", 0.2644, 0.0573, 0.7442], ["Ta", 0.287, 0.3113, 0.8579], ["Ta", 0.957, 0.2701, 0.7862], ["O", 0.9, 0.2491, 0.7294], ["Ta", 0.9913, 0.5581, 0.7426], ["O", 0.3362, 0.2958, 0.4588], ["Ta", 0.4243, 0.0226, 0.7456], ["O", 0.5086, 0.0516, 0.6978], ["O", 0.5291, 0.9909, 0.6221], ["O", 0.0992, 0.5862, 0.7968], ["O", 0.7755, 0.8705, 0.8953], ["O", 0.9266, 0.8008, 0.6833], ["Zr", 0.7672, 0.7628, 0.8442], ["O", 0.6264, 0.4806, 0.677], ["O", 0.1941, 0.5503, 0.9565], ["O", 0.6549, 0.1781, 0.5983], ["O", 0.1685, 0.8123, 0.7037], ["O", 0.9406, 0.5575, 0.5921], ["O", 0.4496, 0.9713, 0.8877], ["O", 0.6209, 0.1038, 0.8327], ["Ta", 0.3225, 0.7374, 0.6994], ["Ta", 0.2499, 0.4853, 0.7674], ["O", 0.3886, 0.8768, 0.4466], ["O", 0.0229, 0.5562, 0.4726], ["O", 0.4929, 0.1667, 0.7683], ["Ta", 0.5908, 0.6345, 0.9236], ["O", 0.5508, 0.4783, 0.9323], ["O", 0.982, 0.7261, 0.7557], ["O", 0.7433, 0.4094, 0.5731], ["O", 0.403, 0.8547, 0.7228], ["O", 0.2372, 0.2036, 0.6143], ["Ta", 0.0398, 0.7691, 0.8153], ["O", 0.8847, 0.245, 0.5624], ["O", 0.5776, 0.0229, 0.4687], ["Ta", 0.6996, 0.264, 0.5531]]}, "structure_after_r2scan": {"lattice_angstrom": [[11.361, 0.0, 0.0], [0.0, 11.361, 0.0], [0.0, 0.0, 33.062]], "sites_fractional": [["Ge", 0.0277, 0.0326, 0.4273], ["Ge", 0.2405, 0.2269, 0.423], ["Ge", 0.9754, 0.4844, 0.4256], ["Ge", 0.2863, 0.773, 0.4241], ["Ge", 0.4839, 0.982, 0.4239], ["Ge", 0.7809, 0.2629, 0.4384], ["Ge", 0.5243, 0.517, 0.4335], ["Ge", 0.7214, 0.7392, 0.4292], ["Ge", 0.1279, 0.3785, 0.3873], ["Ge", 0.3734, 0.1187, 0.3815], ["Ge", 0.1275, 0.8756, 0.3887], ["Ge", 0.3866, 0.6206, 0.3864], ["Ge", 0.629, 0.3683, 0.3936], ["Ge", 0.8781, 0.1313, 0.3874], ["Ge", 0.6239, 0.8741, 0.383], ["Ge", 0.8678, 0.6302, 0.3876], ["Ge", 0.0017, 0.2544, 0.3434], ["Ge", 0.2468, 0.9943, 0.3416], ["Ge", 0.9996, 0.7508, 0.345], ["Ge", 0.2523, 0.5024, 0.3441], ["Ge", 0.5042, 0.2519, 0.3449], ["Ge", 0.7534, 0.0032, 0.344], ["Ge", 0.5009, 0.7482, 0.3416], ["Ge", 0.7463, 0.4964, 0.3454], ["Ge", 0.125, 0.125, 0.3007], ["Ge", 0.375, 0.375, 0.3007], ["Ge", 0.125, 0.625, 0.3007], ["Ge", 0.375, 0.875, 0.3007], ["Ge", 0.625, 0.125, 0.3007], ["Ge", 0.875, 0.375, 0.3007], ["Ge", 0.625, 0.625, 0.3007], ["Ge", 0.875, 0.875, 0.3007], ["Ge", 0.0, 0.0, 0.2577], ["Ge", 0.25, 0.25, 0.2577], ["Ge", 0.0, 0.5, 0.2577], ["Ge", 0.25, 0.75, 0.2577], ["Ge", 0.5, 0.0, 0.2577], ["Ge", 0.75, 0.25, 0.2577], ["Ge", 0.5, 0.5, 0.2577], ["Ge", 0.75, 0.75, 0.2577], ["Ge", 0.125, 0.375, 0.2148], ["Ge", 0.375, 0.125, 0.2148], ["Ge", 0.125, 0.875, 0.2148], ["Ge", 0.375, 0.625, 0.2148], ["Ge", 0.625, 0.375, 0.2148], ["Ge", 0.875, 0.125, 0.2148], ["Ge", 0.625, 0.875, 0.2148], ["Ge", 0.875, 0.625, 0.2148], ["Ge", 0.0, 0.25, 0.1718], ["Ge", 0.25, 0.0, 0.1718], ["Ge", 0.0, 0.75, 0.1718], ["Ge", 0.25, 0.5, 0.1718], ["Ge", 0.5, 0.25, 0.1718], ["Ge", 0.75, 0.0, 0.1718], ["Ge", 0.5, 0.75, 0.1718], ["Ge", 0.75, 0.5, 0.1718], ["Ge", 0.125, 0.125, 0.1289], ["Ge", 0.375, 0.375, 0.1289], ["Ge", 0.125, 0.625, 0.1289], ["Ge", 0.375, 0.875, 0.1289], ["Ge", 0.625, 0.125, 0.1289], ["Ge", 0.875, 0.375, 0.1289], ["Ge", 0.625, 0.625, 0.1289], ["Ge", 0.875, 0.875, 0.1289], ["Ge", 0.0043, 0.9969, 0.0859], ["Ge", 0.2436, 0.2532, 0.0852], ["Ge", 0.9989, 0.5002, 0.0844], ["Ge", 0.247, 0.7508, 0.0837], ["Ge", 0.4957, 0.0066, 0.0875], ["Ge", 0.7482, 0.2516, 0.0854], ["Ge", 0.4979, 0.5024, 0.086], ["Ge", 0.7549, 0.7434, 0.0869], ["Ge", 0.1159, 0.3725, 0.0396], ["Ge", 0.3667, 0.1249, 0.0435], ["Ge", 0.1217, 0.8738, 0.0379], ["Ge", 0.3753, 0.6261, 0.0413], ["Ge", 0.6184, 0.3756, 0.043], ["Ge", 0.883, 0.1284, 0.0455], ["Ge", 0.6281, 0.8785, 0.0509], ["Ge", 0.8713, 0.6184, 0.04], ["Ge", 0.015, 0.221, 0.9954], ["Ge", 0.249, 0.0049, 0.9979], ["Ge", 0.9667, 0.7688, 0.9968], ["Ge", 0.257, 0.4881, 0.0006], ["Ge", 0.4636, 0.2756, 0.0038], ["Ge", 0.7664, 0.9845, 0.0104], ["Ge", 0.4926, 0.7813, 0.0082], ["Ge", 0.7343, 0.4999, 0.9987], ["O", 0.2699, 0.0012, 0.9434], ["O", 0.9933, 0.9785, 0.9239], ["Ta", 0.4573, 0.8545, 0.5936], ["Ta", 0.9901, 0.4867, 0.8415], ["O", 0.3352, 0.3913, 0.5658], ["Ta", 0.193, 0.0488, 0.8014], ["Zr", 0.9265, 0.1006, 0.5225], ["O", 0.4408, 0.6017, 0.6849], ["O", 0.9501, 0.2294, 0.9476], ["O", 0.952, 0.0062, 0.4728], ["O", 0.7235, 0.9862, 0.6828], ["Zr", 0.4628, 0.4074, 0.6911], ["O", 0.5434, 0.728, 0.6191], ["Ta", 0.2327, 0.0927, 0.5682], ["O", 0.7685, 0.656, 0.6422], ["O", 0.2411, 0.4412, 0.4927], ["Ta", 0.51, 0.9714, 0.8343], ["Zr", 0.3956, 0.3338, 0.5083], ["O", 0.1315, 0.1223, 0.9817], ["O", 0.1084, 0.4243, 0.7406], ["O", 0.8796, 0.4116, 0.8741], ["O", 0.1313, 0.1373, 0.4474], ["O", 0.6953, 0.6365, 0.8847], ["O", 0.367, 0.4085, 0.741], ["O", 0.0083, 0.0231, 0.6956], ["O", 0.2393, 0.7011, 0.469], ["O", 0.3404, 0.4109, 0.8972], ["O", 0.0775, 0.0586, 0.5507], ["O", 0.2839, 0.4448, 0.8193], ["O", 0.7229, 0.049, 0.9643], ["Zr", 0.393, 0.8556, 0.9269], ["Ta", 0.2385, 0.3747, 0.6088], ["Zr", 0.9475, 0.657, 0.6407], ["O", 0.1068, 0.8822, 0.7806], ["O", 0.7431, 0.8195, 0.4749], ["O", 0.3584, 0.3783, 0.9849], ["O", 0.7306, 0.7583, 0.7846], ["O", 0.28, 0.6347, 0.7451], ["Ta", 0.0215, 0.8623, 0.7193], ["Zr", 0.6957, 0.8714, 0.7441], ["O", 0.2269, 0.5451, 0.6236], ["O", 0.9126, 0.8551, 0.8304], ["O", 0.7797, 0.2102, 0.4896], ["O", 0.9065, 0.6351, 0.8352], ["O", 0.3805, 0.885, 0.9925], ["O", 0.0422, 0.1229, 0.7864], ["O", 0.3095, 0.1721, 0.5293], ["Ta", 0.8577, 0.0807, 0.7096], ["O", 0.768, 0.0408, 0.5401], ["O", 0.8354, 0.497, 0.7188], ["O", 0.5027, 0.2271, 0.9544], ["O", 0.2537, 0.1952, 0.8136], ["O", 0.6631, 0.33, 0.7512], ["Ta", 0.6178, 0.6509, 0.6626], ["O", 0.7797, 0.1818, 0.6701], ["O", 0.0684, 0.3346, 0.8267], ["O", 0.324, 0.967, 0.5855], ["O", 0.4819, 0.466, 0.4806], ["Ta", 0.222, 0.6912, 0.5989], ["Zr", 0.8071, 0.3019, 0.9122], ["O", 0.6333, 0.7527, 0.7046], ["O", 0.8133, 0.2267, 0.8111], ["O", 0.8591, 0.8788, 0.9831], ["O", 0.1511, 0.6223, 0.5495], ["O", 0.1627, 0.0108, 0.8567], ["O", 0.3594, 0.9739, 0.8044], ["O", 0.8854, 0.3765, 0.4476], ["Zr", 0.7495, 0.3534, 0.6951], ["O", 0.4147, 0.2339, 0.8661], ["O", 0.5487, 0.8727, 0.547], ["O", 0.5524, 0.9375, 0.7717], ["O", 0.5775, 0.2653, 0.6753], ["O", 0.3391, 0.3632, 0.6547], ["Zr", 0.6588, 0.937, 0.5069], ["Zr", 0.1335, 0.0768, 0.9126], ["O", 0.0745, 0.3698, 0.5947], ["O", 0.7231, 0.0865, 0.7518], ["O", 0.1137, 0.7414, 0.8635], ["Ta", 0.4885, 0.3265, 0.9085], ["O", 0.9169, 0.4371, 0.786], ["O", 0.3481, 0.7459, 0.5658], ["O", 0.5954, 0.839, 0.8426], ["O", 0.101, 0.5208, 0.8823], ["O", 0.8139, 0.1296, 0.8913], ["O", 0.6416, 0.3142, 0.8883], ["Ta", 0.9044, 0.3954, 0.5927], ["O", 0.2397, 0.7685, 0.9306], ["O", 0.0292, 0.5765, 0.6859], ["O", 0.558, 0.2623, 0.5273], ["O", 0.9978, 0.7089, 0.9476], ["O", 0.7827, 0.4059, 0.9605], ["O", 0.6247, 0.6299, 0.447], ["O", 0.0767, 0.7543, 0.6127], ["Ta", 0.6505, 0.1952, 0.7842], ["O", 0.5452, 0.7901, 0.9568], ["O", 0.8639, 0.3848, 0.6455], ["Ta", 0.8298, 0.9961, 0.9217], ["O", 0.3199, 0.7738, 0.6414], ["O", 0.656, 0.6196, 0.9784], ["Ta", 0.1649, 0.5791, 0.4964], ["O", 0.8695, 0.9332, 0.7434], ["Ta", 0.1293, 0.6579, 0.9175], ["O", 0.1638, 0.2402, 0.8952], ["O", 0.448, 0.7042, 0.898], ["Ta", 0.6169, 0.1001, 0.6556], ["O", 0.259, 0.0559, 0.7437], ["Ta", 0.2648, 0.3146, 0.8579], ["Ta", 0.9534, 0.2643, 0.7877], ["O", 0.8984, 0.2393, 0.7312], ["Ta", 0.9787, 0.5456, 0.7399], ["O", 0.3549, 0.2643, 0.4554], ["Ta", 0.4196, 0.0233, 0.743], ["O", 0.4902, 0.0633, 0.6934], ["O", 0.5384, 0.9773, 0.6239], ["O", 0.0935, 0.5815, 0.7961], ["O", 0.768, 0.8721, 0.8949], ["O", 0.933, 0.7997, 0.6785], ["Zr", 0.761, 0.7604, 0.8444], ["O", 0.6283, 0.4826, 0.6756], ["O", 0.189, 0.5502, 0.9579], ["O", 0.6548, 0.1681, 0.6008], ["O", 0.1674, 0.7992, 0.7021], ["O", 0.9256, 0.5554, 0.5883], ["O", 0.439, 0.9725, 0.8856], ["O", 0.612, 0.1012, 0.8329], ["Ta", 0.3244, 0.7327, 0.6988], ["Ta", 0.242, 0.4874, 0.7671], ["O", 0.3827, 0.8789, 0.4452], ["O", 0.0194, 0.5586, 0.471], ["O", 0.4916, 0.1626, 0.7671], ["Ta", 0.58, 0.6375, 0.9234], ["O", 0.5316, 0.4827, 0.9289], ["O", 0.9721, 0.7149, 0.7534], ["O", 0.7388, 0.3875, 0.5697], ["O", 0.4013, 0.8549, 0.7206], ["O", 0.2296, 0.2004, 0.6099], ["Ta", 0.0339, 0.7603, 0.8143], ["O", 0.8949, 0.2424, 0.5582], ["O", 0.5659, 0.0244, 0.4675], ["Ta", 0.7014, 0.2368, 0.5516]]}, "definitions": "The barrier for holes is the channel's valence edge less the insulator's, and that for electrons is the insulator's conduction edge less the channel's. By our own rule, the glass's valence edge passes over one filled level for every 20 anions, which in oxides usually puts it 0.2 to 0.7 eV under the highest, and with nitrogen can put it further. Its conduction edge passes over up to as many empty levels that are spread over fewer than ten atoms.", "run_times": ["r²SCAN and HSE06 on the channel's crystal in our DFT code (8 atoms): 44 s on 16 vCPUs (Intel Xeon).", "melt, quench and vibrations of the glass with PET-MAD, 6 runs (97 atoms): 1,960 to 2,048 s each on 4 vCPUs (AMD EPYC).", "r²SCAN relaxation of the glass in our DFT code, 6 runs (97 atoms): 258 to 1,275 s each on 16 vCPUs (AMD EPYC, Intel Xeon).", "levels of the glass in our DFT code, once with HSE06 and twice with dielectric-dependent PBE0, 6 runs (97 atoms): 197 to 772 s each on 16 vCPUs (AMD EPYC, Intel Xeon).", "melt and quench of the insulator on the channel with PET-MAD, 10 runs (228 atoms): 1,030 to 2,503 s each on 16 vCPUs (AMD EPYC).", "r²SCAN relaxation of the stack in our DFT code, 10 runs (228 atoms): 184 to 448 s each on 16 vCPUs (AMD EPYC, Intel Xeon)."]}